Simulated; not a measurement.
{"material": "amorphous Si₀.₇Ga₀.₃O₁.₈₅ on GaN", "family": "amorphous insulators on GaN and silicon carbide", "design": {"channel": "GaN", "host": "Si", "guest": "Ga", "share": 0.3, "nitrogen": 0}, "what": "one periodic stack of amorphous Si₀.₇Ga₀.₃O₁.₈₅ and GaN(0001), with two interfaces", "formula": "Ga132H18N120O83Si28", "method": "Quenched from the melt with the learned potential PET-MAD, and partly relaxed in r²SCAN with the channel's inner planes held. The barriers use this stack's line-up, HSE06 edges for the channel, and dielectric-dependent PBE0 edges for the vibrating glass. The channel is two mirrored halves, whose backs are capped with hydrogen and face each other across a gap.", "check_against_measurements": {"summary": "Barriers for holes were compared with 18 photoemission values from three groups, mostly of simple oxides on GaN. A change of insulator within one group's values was 0.63 eV off, against 1.03 eV for predicting no change, but among the metal oxides alone it was hardly better than predicting no change. Barriers for electrons failed the same check (1.6 eV off, no better than no change), and oxynitrides, the interface's own dipole and the other properties are unchecked.", "properties": {"barrier for holes": {"bar": "missed, with an error in a change of 0.63 eV, where 0.5 was allowed and predicting no change gives 1.03", "least_change_taken_as_resolved": "0.65 eV"}}, "failed": {"barrier for electrons": "an error in a change of 1.63 eV, against a bar of 0.50 and 1.60 for predicting no change"}}, "known_limit": "Against 12 measured cases on GaN and SiC, ten of this method's conduction edges were within about 0.8 eV, as often high as low. MgO's was about 3 eV too low, and that of an oxide of Al and Ti 1.5 eV too high. So a change in the barrier for electrons between insulators was no better than predicting none.", "caveats": ["By our own rule, a cell is partly crystallised if its cations' strongest Bragg peak is over half a perfect crystal's. Glassy ones have 0.15 to 0.4 of it, and some lie between.", "The hybrid's gaps of these glasses can miss those of real films by about 2 eV either way. Silica's is 9.9 eV against a measured 8.9 (Afanas'ev and Stesmans, 2000), and MgO's barriers on GaN are 2.3 eV for holes and 0.1 for electrons, against a measured 1.2 and 2.8 (Supardan and colleagues, 2019)."], "against_photoemission": "This very pair wasn't compared. In the check's SiO₂ on GaN, the barrier for holes is within 0.1 eV of the median of 2 series of measurements (whose values span 1.2 eV). This design may miss by another amount.", "quench_ps": 13.8, "partly_crystallised": false, "strongest_bragg_peak_of_the_cations": 0.283, "barriers_ev": {"electrons": 2.818, "holes": 2.081}, "r2scan_gap_at_one_k_point_ev": 2.301, "largest_force_left_ev_angstrom": 0.02, "structure_from_learned_potential": {"lattice_angstrom": [[9.567, 5.524, 0.0], [-9.567, 5.524, 0.0], [0.0, 0.0, 46.986]], "sites_fractional": [["Ga", 0.0064, 0.5, 0.5972], ["Ga", 0.1675, 0.8332, 0.5984], ["Ga", 0.0027, 0.002, 0.5961], ["Ga", 0.1681, 0.3374, 0.5991], ["Ga", 0.3446, 0.6698, 0.5981], ["Ga", 0.3376, 0.1774, 0.6001], ["Ga", 0.5064, 0.5021, 0.5956], ["Ga", 0.6745, 0.8351, 0.5973], ["Ga", 0.5022, 0.0049, 0.5982], ["Ga", 0.6703, 0.335, 0.595], ["Ga", 0.8397, 0.6658, 0.5931], ["Ga", 0.8318, 0.1656, 0.5958], ["N", 0.1748, 0.668, 0.5846], ["N", 0.3313, 0.0054, 0.5852], ["N", 0.1688, 0.1715, 0.585], ["N", 0.3373, 0.5013, 0.584], ["N", 0.5083, 0.8379, 0.5841], ["N", 0.5024, 0.3351, 0.5828], ["N", 0.6717, 0.6678, 0.5826], ["N", 0.8354, 0.0004, 0.5828], ["N", 0.6659, 0.1673, 0.5826], ["N", 0.8419, 0.5005, 0.5825], ["N", 0.0065, 0.8362, 0.5823], ["N", 0.0012, 0.3332, 0.5836], ["Ga", 0.168, 0.6672, 0.5425], ["Ga", 0.3328, 0.0013, 0.5431], ["Ga", 0.1676, 0.1678, 0.5428], ["Ga", 0.3332, 0.5002, 0.5423], ["Ga", 0.5013, 0.8343, 0.5424], ["Ga", 0.4993, 0.3327, 0.5417], ["Ga", 0.6668, 0.667, 0.5413], ["Ga", 0.8333, 0.9996, 0.5416], ["Ga", 0.666, 0.1661, 0.5416], ["Ga", 0.8347, 0.4995, 0.5412], ["Ga", 0.0022, 0.8346, 0.5413], ["Ga", 0.0004, 0.3333, 0.5421], ["N", 0.0, 0.5, 0.5283], ["N", 0.1667, 0.8333, 0.5283], ["N", 0.0, 0.0, 0.5283], ["N", 0.1667, 0.3333, 0.5283], ["N", 0.3333, 0.6667, 0.5283], ["N", 0.3333, 0.1667, 0.5283], ["N", 0.5, 0.5, 0.5283], ["N", 0.6667, 0.8333, 0.5283], ["N", 0.5, 0.0, 0.5283], ["N", 0.6667, 0.3333, 0.5283], ["N", 0.8333, 0.6667, 0.5283], ["N", 0.8333, 0.1667, 0.5283], ["Ga", 0.0, 0.5, 0.4866], ["Ga", 0.1667, 0.8333, 0.4866], ["Ga", 0.0, 0.0, 0.4866], ["Ga", 0.1667, 0.3333, 0.4866], ["Ga", 0.3333, 0.6667, 0.4866], ["Ga", 0.3333, 0.1667, 0.4866], ["Ga", 0.5, 0.5, 0.4866], ["Ga", 0.6667, 0.8333, 0.4866], ["Ga", 0.5, 0.0, 0.4866], ["Ga", 0.6667, 0.3333, 0.4866], ["Ga", 0.8333, 0.6667, 0.4866], ["Ga", 0.8333, 0.1667, 0.4866], ["N", 0.1667, 0.6667, 0.473], ["N", 0.3333, 1.0, 0.473], ["N", 0.1667, 0.1667, 0.473], ["N", 0.3333, 0.5, 0.473], ["N", 0.5, 0.8333, 0.473], ["N", 0.5, 0.3333, 0.473], ["N", 0.6667, 0.6667, 0.473], ["N", 0.8333, 1.0, 0.473], ["N", 0.6667, 0.1667, 0.473], ["N", 0.8333, 0.5, 0.473], ["N", 0.0, 0.8333, 0.473], ["N", 1.0, 0.3333, 0.473], ["Ga", 0.1667, 0.6667, 0.4313], ["Ga", 0.3333, 1.0, 0.4313], ["Ga", 0.1667, 0.1667, 0.4313], ["Ga", 0.3333, 0.5, 0.4313], ["Ga", 0.5, 0.8333, 0.4313], ["Ga", 0.5, 0.3333, 0.4313], ["Ga", 0.6667, 0.6667, 0.4313], ["Ga", 0.8333, 1.0, 0.4313], ["Ga", 0.6667, 0.1667, 0.4313], ["Ga", 0.8333, 0.5, 0.4313], ["Ga", 0.0, 0.8333, 0.4313], ["Ga", 1.0, 0.3333, 0.4313], ["N", 0.0, 0.5, 0.4177], ["N", 0.1667, 0.8333, 0.4177], ["N", 0.0, 0.0, 0.4177], ["N", 0.1667, 0.3333, 0.4177], ["N", 0.3333, 0.6667, 0.4177], ["N", 0.3333, 0.1667, 0.4177], ["N", 0.5, 0.5, 0.4177], ["N", 0.6667, 0.8333, 0.4177], ["N", 0.5, 0.0, 0.4177], ["N", 0.6667, 0.3333, 0.4177], ["N", 0.8333, 0.6667, 0.4177], ["N", 0.8333, 0.1667, 0.4177], ["Ga", 0.0, 0.5, 0.376], ["Ga", 0.1667, 0.8333, 0.376], ["Ga", 0.0, 0.0, 0.376], ["Ga", 0.1667, 0.3333, 0.376], ["Ga", 0.3333, 0.6667, 0.376], ["Ga", 0.3333, 0.1667, 0.376], ["Ga", 0.5, 0.5, 0.376], ["Ga", 0.6667, 0.8333, 0.376], ["Ga", 0.5, 0.0, 0.376], ["Ga", 0.6667, 0.3333, 0.376], ["Ga", 0.8333, 0.6667, 0.376], ["Ga", 0.8333, 0.1667, 0.376], ["N", 0.1667, 0.6667, 0.3624], ["N", 0.3333, 1.0, 0.3624], ["N", 0.1667, 0.1667, 0.3624], ["N", 0.3333, 0.5, 0.3624], ["N", 0.5, 0.8333, 0.3624], ["N", 0.5, 0.3333, 0.3624], ["N", 0.6667, 0.6667, 0.3624], ["N", 0.8333, 1.0, 0.3624], ["N", 0.6667, 0.1667, 0.3624], ["N", 0.8333, 0.5, 0.3624], ["N", 0.0, 0.8333, 0.3624], ["N", 1.0, 0.3333, 0.3624], ["H", 0.3333, 1.0, 0.3407], ["H", 0.1667, 0.1667, 0.3407], ["H", 0.3333, 0.5, 0.3407], ["H", 0.5, 0.8333, 0.3407], ["H", 0.6667, 0.6667, 0.3407], ["H", 0.6667, 0.1667, 0.3407], ["H", 0.8333, 0.5, 0.3407], ["H", 0.0, 0.8333, 0.3407], ["H", 1.0, 0.3333, 0.3407], ["Ga", 0.998, 0.4984, 0.0069], ["Ga", 0.1677, 0.831, 0.9984], ["Ga", 0.995, 0.9959, 0.0015], ["Ga", 0.1627, 0.3265, 0.0001], ["Ga", 0.3334, 0.6645, 0.9994], ["Ga", 0.3244, 0.1563, 0.0015], ["Ga", 0.4941, 0.4945, 0.9993], ["Ga", 0.6642, 0.8313, 0.0008], ["Ga", 0.4986, 0.0062, 0.001], ["Ga", 0.659, 0.3308, 0.9983], ["Ga", 0.8332, 0.6666, 0.9977], ["Ga", 0.8269, 0.1628, 0.9999], ["N", 0.1668, 0.6637, 0.0138], ["N", 0.3275, 0.9936, 0.0151], ["N", 0.1595, 0.162, 0.0153], ["N", 0.3292, 0.4947, 0.0134], ["N", 0.4978, 0.8356, 0.0128], ["N", 0.4912, 0.3272, 0.0132], ["N", 0.6631, 0.6597, 0.0127], ["N", 0.8309, 0.9986, 0.0142], ["N", 0.6678, 0.1723, 0.0147], ["N", 0.8311, 0.4996, 0.013], ["N", 0.0012, 0.8319, 0.0134], ["N", 0.9975, 0.3304, 0.0132], ["Ga", 0.1686, 0.6684, 0.0557], ["Ga", 0.3324, 0.9991, 0.0557], ["Ga", 0.1659, 0.1659, 0.0559], ["Ga", 0.3331, 0.4991, 0.055], ["Ga", 0.4999, 0.8342, 0.0549], ["Ga", 0.4988, 0.3325, 0.0549], ["Ga", 0.6664, 0.6653, 0.0547], ["Ga", 0.8334, 1.0, 0.0555], ["Ga", 0.667, 0.168, 0.0554], ["Ga", 0.8311, 0.5001, 0.0554], ["Ga", 0.0009, 0.8333, 0.0548], ["Ga", 0.9998, 0.3313, 0.0557], ["N", 0.0, 0.5, 0.0689], ["N", 0.1667, 0.8333, 0.0689], ["N", 0.0, 0.0, 0.0689], ["N", 0.1667, 0.3333, 0.0689], ["N", 0.3333, 0.6667, 0.0689], ["N", 0.3333, 0.1667, 0.0689], ["N", 0.5, 0.5, 0.0689], ["N", 0.6667, 0.8333, 0.0689], ["N", 0.5, 0.0, 0.0689], ["N", 0.6667, 0.3333, 0.0689], ["N", 0.8333, 0.6667, 0.0689], ["N", 0.8333, 0.1667, 0.0689], ["Ga", 0.0, 0.5, 0.1105], ["Ga", 0.1667, 0.8333, 0.1105], ["Ga", 0.0, 0.0, 0.1105], ["Ga", 0.1667, 0.3333, 0.1105], ["Ga", 0.3333, 0.6667, 0.1105], ["Ga", 0.3333, 0.1667, 0.1105], ["Ga", 0.5, 0.5, 0.1105], ["Ga", 0.6667, 0.8333, 0.1105], ["Ga", 0.5, 0.0, 0.1105], ["Ga", 0.6667, 0.3333, 0.1105], ["Ga", 0.8333, 0.6667, 0.1105], ["Ga", 0.8333, 0.1667, 0.1105], ["N", 0.1667, 0.6667, 0.1242], ["N", 0.3333, 1.0, 0.1242], ["N", 0.1667, 0.1667, 0.1242], ["N", 0.3333, 0.5, 0.1242], ["N", 0.5, 0.8333, 0.1242], ["N", 0.5, 0.3333, 0.1242], ["N", 0.6667, 0.6667, 0.1242], ["N", 0.8333, 1.0, 0.1242], ["N", 0.6667, 0.1667, 0.1242], ["N", 0.8333, 0.5, 0.1242], ["N", 0.0, 0.8333, 0.1242], ["N", 1.0, 0.3333, 0.1242], ["Ga", 0.1667, 0.6667, 0.1658], ["Ga", 0.3333, 1.0, 0.1658], ["Ga", 0.1667, 0.1667, 0.1658], ["Ga", 0.3333, 0.5, 0.1658], ["Ga", 0.5, 0.8333, 0.1658], ["Ga", 0.5, 0.3333, 0.1658], ["Ga", 0.6667, 0.6667, 0.1658], ["Ga", 0.8333, 1.0, 0.1658], ["Ga", 0.6667, 0.1667, 0.1658], ["Ga", 0.8333, 0.5, 0.1658], ["Ga", 0.0, 0.8333, 0.1658], ["Ga", 1.0, 0.3333, 0.1658], ["N", 0.0, 0.5, 0.1794], ["N", 0.1667, 0.8333, 0.1794], ["N", 0.0, 0.0, 0.1794], ["N", 0.1667, 0.3333, 0.1794], ["N", 0.3333, 0.6667, 0.1794], ["N", 0.3333, 0.1667, 0.1794], ["N", 0.5, 0.5, 0.1794], ["N", 0.6667, 0.8333, 0.1794], ["N", 0.5, 0.0, 0.1794], ["N", 0.6667, 0.3333, 0.1794], ["N", 0.8333, 0.6667, 0.1794], ["N", 0.8333, 0.1667, 0.1794], ["Ga", 0.0, 0.5, 0.2211], ["Ga", 0.1667, 0.8333, 0.2211], ["Ga", 0.0, 0.0, 0.2211], ["Ga", 0.1667, 0.3333, 0.2211], ["Ga", 0.3333, 0.6667, 0.2211], ["Ga", 0.3333, 0.1667, 0.2211], ["Ga", 0.5, 0.5, 0.2211], ["Ga", 0.6667, 0.8333, 0.2211], ["Ga", 0.5, 0.0, 0.2211], ["Ga", 0.6667, 0.3333, 0.2211], ["Ga", 0.8333, 0.6667, 0.2211], ["Ga", 0.8333, 0.1667, 0.2211], ["N", 0.1667, 0.6667, 0.2347], ["N", 0.3333, 1.0, 0.2347], ["N", 0.1667, 0.1667, 0.2347], ["N", 0.3333, 0.5, 0.2347], ["N", 0.5, 0.8333, 0.2347], ["N", 0.5, 0.3333, 0.2347], ["N", 0.6667, 0.6667, 0.2347], ["N", 0.8333, 1.0, 0.2347], ["N", 0.6667, 0.1667, 0.2347], ["N", 0.8333, 0.5, 0.2347], ["N", 0.0, 0.8333, 0.2347], ["N", 1.0, 0.3333, 0.2347], ["H", 0.3333, 1.0, 0.2564], ["H", 0.1667, 0.1667, 0.2564], ["H", 0.3333, 0.5, 0.2564], ["H", 0.5, 0.8333, 0.2564], ["H", 0.6667, 0.6667, 0.2564], ["H", 0.6667, 0.1667, 0.2564], ["H", 0.8333, 0.5, 0.2564], ["H", 0.0, 0.8333, 0.2564], ["H", 1.0, 0.3333, 0.2564], ["O", 0.8162, 0.4846, 0.8354], ["O", 0.7064, 0.9752, 0.9184], ["O", 0.2694, 0.309, 0.7961], ["Si", 0.8549, 0.3729, 0.758], ["Ga", 0.9459, 0.1995, 0.8459], ["Si", 0.0471, 0.6405, 0.8816], ["O", 0.7747, 0.5812, 0.7869], ["O", 0.1031, 0.0497, 0.8148], ["Si", 0.1749, 0.1474, 0.7882], ["O", 0.4767, 0.0029, 0.636], ["O", 0.2748, 0.4794, 0.9163], ["O", 0.8291, 0.9176, 0.7177], ["Ga", 0.1753, 0.086, 0.7343], ["Ga", 0.4515, 0.4245, 0.7935], ["O", 0.1695, 0.7719, 0.7971], ["O", 0.2449, 0.666, 0.7346], ["O", 0.1597, 0.7949, 0.6382], ["Si", 0.6478, 0.8893, 0.7656], ["O", 0.9169, 0.2688, 0.7553], ["O", 0.6654, 0.4246, 0.9648], ["O", 0.6581, 0.344, 0.8761], ["O", 0.9985, 0.9999, 0.9582], ["O", 0.676, 0.3739, 0.6321], ["O", 0.6155, 0.9289, 0.734], ["Si", 0.2095, 0.8448, 0.9288], ["O", 0.9813, 0.5379, 0.7546], ["O", 0.954, 0.4685, 0.8813], ["Ga", 0.5101, 0.665, 0.6586], ["Ga", 0.814, 0.6615, 0.855], ["Ga", 0.9885, 0.6476, 0.6565], ["O", 0.328, 0.8142, 0.6886], ["O", 0.0145, 0.5032, 0.6387], ["O", 0.5132, 0.4737, 0.7503], ["Si", 0.9432, 0.8428, 0.9394], ["O", 0.5056, 0.0913, 0.9677], ["O", 0.066, 0.9149, 0.721], ["Si", 0.5634, 0.42, 0.8792], ["Si", 0.019, 0.9789, 0.8436], ["Ga", 0.1593, 0.6561, 0.7677], ["O", 0.5592, 0.3608, 0.8087], ["O", 0.4616, 0.4756, 0.9564], ["O", 0.6488, 0.1671, 0.9206], ["Si", 0.1517, 0.1483, 0.9493], ["Si", 0.5535, 0.4042, 0.9407], ["Ga", 0.4138, 0.4005, 0.7174], ["O", 0.895, 0.7165, 0.9613], ["O", 0.1843, 0.5352, 0.6827], ["O", 0.627, 0.5555, 0.8586], ["O", 0.3919, 0.3091, 0.8758], ["O", 0.8267, 0.6736, 0.7269], ["O", 0.8184, 0.5078, 0.6771], ["O", 0.3871, 0.7016, 0.6376], ["O", 0.8055, 0.1457, 0.6333], ["Si", 0.2232, 0.2078, 0.8799], ["Si", 0.2091, 0.6709, 0.7018], ["O", 0.8069, 0.1564, 0.9623], ["O", 0.583, 0.7525, 0.6919], ["Si", 0.6834, 0.9044, 0.7057], ["O", 0.8877, 0.796, 0.678], ["O", 0.3841, 0.7633, 0.8319], ["O", 0.4845, 0.5934, 0.8065], ["O", 0.9207, 0.2386, 0.9127], ["Si", 0.4183, 0.6908, 0.8044], ["Si", 0.2215, 0.7112, 0.8226], ["O", 0.9289, 0.6824, 0.8846], ["Si", 0.8559, 0.8232, 0.6459], ["Si", 0.3992, 0.5756, 0.9376], ["Si", 0.6843, 0.3615, 0.6655], ["Ga", 0.3451, 0.8456, 0.6513], ["O", 0.4674, 0.2439, 0.9303], ["O", 0.6993, 0.798, 0.6372], ["O", 0.1315, 0.286, 0.8711], ["O", 0.1614, 0.7109, 0.9072], ["O", 0.2072, 0.806, 0.962], ["O", 0.4993, 0.8194, 0.7825], ["Si", 0.7749, 0.1368, 0.9288], ["Si", 0.9068, 0.8319, 0.7118], ["O", 0.4033, 0.4684, 0.6814], ["O", 0.5973, 0.4881, 0.9113], ["O", 0.1537, 0.0529, 0.8668], ["O", 0.8107, 0.2413, 0.8533], ["O", 0.9747, 0.9704, 0.6344], ["O", 0.6868, 0.8235, 0.9637], ["Si", 0.0844, 0.4229, 0.6588], ["O", 0.2626, 0.2363, 0.7127], ["O", 0.0908, 0.8908, 0.924], ["O", 0.1305, 0.6763, 0.8509], ["O", 0.0541, 0.6627, 0.6963], ["O", 0.5314, 0.6965, 0.9201], ["O", 0.5406, 0.3508, 0.6783], ["O", 0.1361, 0.277, 0.9618], ["O", 0.7696, 0.0282, 0.7812], ["Si", 0.4365, 0.3774, 0.6569], ["O", 0.8696, 0.6898, 0.6325], ["O", 0.8185, 0.8207, 0.9185], ["O", 0.349, 0.6397, 0.9621], ["O", 0.2405, 0.5959, 0.7979], ["O", 0.0444, 0.127, 0.7662], ["O", 0.2657, 0.1236, 0.9645], ["Ga", 0.6977, 0.6227, 0.7576], ["O", 0.1748, 0.1872, 0.9151], ["Si", 0.6814, 0.828, 0.9298], ["Si", 0.4945, 0.1124, 0.9342], ["Ga", 0.8828, 0.5436, 0.7156], ["O", 0.763, 0.3739, 0.7313], ["O", 0.3639, 0.9733, 0.92], ["Si", 0.8, 0.1727, 0.6663], ["O", 0.2565, 0.0941, 0.7678], ["O", 0.1663, 0.3789, 0.6369], ["O", 0.9339, 0.8155, 0.8369], ["O", 0.9097, 0.0266, 0.8534], ["O", 0.6972, 0.2309, 0.6754], ["O", 0.7379, 0.0274, 0.6829], ["O", 0.6994, 0.779, 0.7647], ["Ga", 0.1047, 0.3334, 0.9093], ["Si", 0.8081, 0.3773, 0.8627], ["O", 0.5143, 0.5185, 0.6359], ["Si", 0.9247, 0.1638, 0.7787], ["Si", 0.7255, 0.4396, 0.8044], ["O", 0.9837, 0.2403, 0.8085], ["O", 0.3437, 0.2447, 0.6372], ["O", 0.7755, 0.3417, 0.7884], ["O", 0.9581, 0.2939, 0.6758]]}, "structure_after_r2scan": {"lattice_angstrom": [[9.567, 5.524, 0.0], [-9.567, 5.524, 0.0], [0.0, 0.0, 46.986]], "sites_fractional": [["Ga", 0.0065, 0.5007, 0.5973], ["Ga", 0.1679, 0.8341, 0.5984], ["Ga", 0.0032, 0.003, 0.5961], ["Ga", 0.1685, 0.3387, 0.5992], ["Ga", 0.3444, 0.6705, 0.5981], ["Ga", 0.338, 0.1789, 0.6001], ["Ga", 0.5064, 0.5029, 0.5957], ["Ga", 0.6745, 0.8362, 0.5973], ["Ga", 0.5023, 0.0056, 0.5982], ["Ga", 0.6708, 0.3363, 0.5954], ["Ga", 0.8394, 0.667, 0.5935], ["Ga", 0.8319, 0.1666, 0.5959], ["N", 0.1747, 0.6687, 0.5846], ["N", 0.3314, 0.0065, 0.5852], ["N", 0.1693, 0.1729, 0.585], ["N", 0.3375, 0.5022, 0.584], ["N", 0.5084, 0.8387, 0.5841], ["N", 0.503, 0.3362, 0.5829], ["N", 0.6719, 0.6689, 0.5826], ["N", 0.8357, 0.0016, 0.5828], ["N", 0.6661, 0.1687, 0.5827], ["N", 0.8424, 0.5021, 0.5827], ["N", 0.0066, 0.8369, 0.5824], ["N", 0.0015, 0.3342, 0.5837], ["Ga", 0.168, 0.6672, 0.5425], ["Ga", 0.3327, 0.0014, 0.5431], ["Ga", 0.1678, 0.1681, 0.5428], ["Ga", 0.3332, 0.5002, 0.5423], ["Ga", 0.5014, 0.8345, 0.5424], ["Ga", 0.4995, 0.3329, 0.5418], ["Ga", 0.6669, 0.6671, 0.5413], ["Ga", 0.8332, 0.9998, 0.5417], ["Ga", 0.6659, 0.1663, 0.5417], ["Ga", 0.8349, 0.4998, 0.5414], ["Ga", 0.0021, 0.8346, 0.5414], ["Ga", 0.0005, 0.3336, 0.5422], ["N", 0.0, 0.5, 0.5283], ["N", 0.1667, 0.8333, 0.5283], ["N", 0.0, 0.0, 0.5283], ["N", 0.1667, 0.3333, 0.5283], ["N", 0.3333, 0.6667, 0.5283], ["N", 0.3333, 0.1667, 0.5283], ["N", 0.5, 0.5, 0.5283], ["N", 0.6667, 0.8333, 0.5283], ["N", 0.5, 0.0, 0.5283], ["N", 0.6667, 0.3333, 0.5283], ["N", 0.8333, 0.6667, 0.5283], ["N", 0.8333, 0.1667, 0.5283], ["Ga", 0.0, 0.5, 0.4866], ["Ga", 0.1667, 0.8333, 0.4866], ["Ga", 0.0, 0.0, 0.4866], ["Ga", 0.1667, 0.3333, 0.4866], ["Ga", 0.3333, 0.6667, 0.4866], ["Ga", 0.3333, 0.1667, 0.4866], ["Ga", 0.5, 0.5, 0.4866], ["Ga", 0.6667, 0.8333, 0.4866], ["Ga", 0.5, 0.0, 0.4866], ["Ga", 0.6667, 0.3333, 0.4866], ["Ga", 0.8333, 0.6667, 0.4866], ["Ga", 0.8333, 0.1667, 0.4866], ["N", 0.1667, 0.6667, 0.473], ["N", 0.3333, 1.0, 0.473], ["N", 0.1667, 0.1667, 0.473], ["N", 0.3333, 0.5, 0.473], ["N", 0.5, 0.8333, 0.473], ["N", 0.5, 0.3333, 0.473], ["N", 0.6667, 0.6667, 0.473], ["N", 0.8333, 1.0, 0.473], ["N", 0.6667, 0.1667, 0.473], ["N", 0.8333, 0.5, 0.473], ["N", 0.0, 0.8333, 0.473], ["N", 1.0, 0.3333, 0.473], ["Ga", 0.1667, 0.6667, 0.4313], ["Ga", 0.3333, 1.0, 0.4313], ["Ga", 0.1667, 0.1667, 0.4313], ["Ga", 0.3333, 0.5, 0.4313], ["Ga", 0.5, 0.8333, 0.4313], ["Ga", 0.5, 0.3333, 0.4313], ["Ga", 0.6667, 0.6667, 0.4313], ["Ga", 0.8333, 1.0, 0.4313], ["Ga", 0.6667, 0.1667, 0.4313], ["Ga", 0.8333, 0.5, 0.4313], ["Ga", 0.0, 0.8333, 0.4313], ["Ga", 1.0, 0.3333, 0.4313], ["N", 0.0, 0.5, 0.4177], ["N", 0.1667, 0.8333, 0.4177], ["N", 0.0, 0.0, 0.4177], ["N", 0.1667, 0.3333, 0.4177], ["N", 0.3333, 0.6667, 0.4177], ["N", 0.3333, 0.1667, 0.4177], ["N", 0.5, 0.5, 0.4177], ["N", 0.6667, 0.8333, 0.4177], ["N", 0.5, 0.0, 0.4177], ["N", 0.6667, 0.3333, 0.4177], ["N", 0.8333, 0.6667, 0.4177], ["N", 0.8333, 0.1667, 0.4177], ["Ga", 0.0, 0.5, 0.376], ["Ga", 0.1667, 0.8333, 0.376], ["Ga", 0.0, 0.0, 0.376], ["Ga", 0.1667, 0.3333, 0.376], ["Ga", 0.3333, 0.6667, 0.376], ["Ga", 0.3333, 0.1667, 0.376], ["Ga", 0.5, 0.5, 0.376], ["Ga", 0.6667, 0.8333, 0.376], ["Ga", 0.5, 0.0, 0.376], ["Ga", 0.6667, 0.3333, 0.376], ["Ga", 0.8333, 0.6667, 0.376], ["Ga", 0.8333, 0.1667, 0.376], ["N", 0.1667, 0.6667, 0.3624], ["N", 0.3333, 1.0, 0.3624], ["N", 0.1667, 0.1667, 0.3624], ["N", 0.3333, 0.5, 0.3624], ["N", 0.5, 0.8333, 0.3624], ["N", 0.5, 0.3333, 0.3624], ["N", 0.6667, 0.6667, 0.3624], ["N", 0.8333, 1.0, 0.3624], ["N", 0.6667, 0.1667, 0.3624], ["N", 0.8333, 0.5, 0.3624], ["N", 0.0, 0.8333, 0.3624], ["N", 1.0, 0.3333, 0.3624], ["H", 0.3333, 1.0, 0.3407], ["H", 0.1667, 0.1667, 0.3407], ["H", 0.3333, 0.5, 0.3407], ["H", 0.5, 0.8333, 0.3407], ["H", 0.6667, 0.6667, 0.3407], ["H", 0.6667, 0.1667, 0.3407], ["H", 0.8333, 0.5, 0.3407], ["H", 0.0, 0.8333, 0.3407], ["H", 1.0, 0.3333, 0.3407], ["Ga", 0.9977, 0.4983, 0.0064], ["Ga", 0.1675, 0.8305, 0.9982], ["Ga", 0.9946, 0.9956, 0.0011], ["Ga", 0.1618, 0.3258, 0.9998], ["Ga", 0.3328, 0.6636, 0.9992], ["Ga", 0.3231, 0.1555, 0.0011], ["Ga", 0.4935, 0.494, 0.999], ["Ga", 0.6633, 0.8307, 0.0006], ["Ga", 0.4977, 0.0054, 0.0007], ["Ga", 0.6588, 0.3315, 0.9983], ["Ga", 0.833, 0.6668, 0.9977], ["Ga", 0.8256, 0.1623, 0.9995], ["N", 0.1668, 0.6636, 0.0137], ["N", 0.327, 0.9936, 0.0149], ["N", 0.1587, 0.1614, 0.0151], ["N", 0.3287, 0.4939, 0.0133], ["N", 0.4971, 0.8348, 0.0127], ["N", 0.4903, 0.3268, 0.013], ["N", 0.6626, 0.6595, 0.0127], ["N", 0.8303, 0.9983, 0.0138], ["N", 0.6666, 0.1719, 0.0144], ["N", 0.8307, 0.4997, 0.0129], ["N", 0.0011, 0.8321, 0.0133], ["N", 0.9966, 0.3298, 0.013], ["Ga", 0.1686, 0.6684, 0.0556], ["Ga", 0.3323, 0.9991, 0.0555], ["Ga", 0.1657, 0.1658, 0.0558], ["Ga", 0.333, 0.4989, 0.0549], ["Ga", 0.4997, 0.8342, 0.0547], ["Ga", 0.4984, 0.3324, 0.0547], ["Ga", 0.6662, 0.6651, 0.0546], ["Ga", 0.8334, 1.0, 0.0552], ["Ga", 0.6667, 0.1679, 0.0552], ["Ga", 0.8311, 0.5001, 0.0553], ["Ga", 0.001, 0.8335, 0.0547], ["Ga", 0.9997, 0.3312, 0.0555], ["N", 0.0, 0.5, 0.0689], ["N", 0.1667, 0.8333, 0.0689], ["N", 0.0, 0.0, 0.0689], ["N", 0.1667, 0.3333, 0.0689], ["N", 0.3333, 0.6667, 0.0689], ["N", 0.3333, 0.1667, 0.0689], ["N", 0.5, 0.5, 0.0689], ["N", 0.6667, 0.8333, 0.0689], ["N", 0.5, 0.0, 0.0689], ["N", 0.6667, 0.3333, 0.0689], ["N", 0.8333, 0.6667, 0.0689], ["N", 0.8333, 0.1667, 0.0689], ["Ga", 0.0, 0.5, 0.1105], ["Ga", 0.1667, 0.8333, 0.1105], ["Ga", 0.0, 0.0, 0.1105], ["Ga", 0.1667, 0.3333, 0.1105], ["Ga", 0.3333, 0.6667, 0.1105], ["Ga", 0.3333, 0.1667, 0.1105], ["Ga", 0.5, 0.5, 0.1105], ["Ga", 0.6667, 0.8333, 0.1105], ["Ga", 0.5, 0.0, 0.1105], ["Ga", 0.6667, 0.3333, 0.1105], ["Ga", 0.8333, 0.6667, 0.1105], ["Ga", 0.8333, 0.1667, 0.1105], ["N", 0.1667, 0.6667, 0.1242], ["N", 0.3333, 1.0, 0.1242], ["N", 0.1667, 0.1667, 0.1242], ["N", 0.3333, 0.5, 0.1242], ["N", 0.5, 0.8333, 0.1242], ["N", 0.5, 0.3333, 0.1242], ["N", 0.6667, 0.6667, 0.1242], ["N", 0.8333, 1.0, 0.1242], ["N", 0.6667, 0.1667, 0.1242], ["N", 0.8333, 0.5, 0.1242], ["N", 0.0, 0.8333, 0.1242], ["N", 1.0, 0.3333, 0.1242], ["Ga", 0.1667, 0.6667, 0.1658], ["Ga", 0.3333, 1.0, 0.1658], ["Ga", 0.1667, 0.1667, 0.1658], ["Ga", 0.3333, 0.5, 0.1658], ["Ga", 0.5, 0.8333, 0.1658], ["Ga", 0.5, 0.3333, 0.1658], ["Ga", 0.6667, 0.6667, 0.1658], ["Ga", 0.8333, 1.0, 0.1658], ["Ga", 0.6667, 0.1667, 0.1658], ["Ga", 0.8333, 0.5, 0.1658], ["Ga", 0.0, 0.8333, 0.1658], ["Ga", 1.0, 0.3333, 0.1658], ["N", 0.0, 0.5, 0.1794], ["N", 0.1667, 0.8333, 0.1794], ["N", 0.0, 0.0, 0.1794], ["N", 0.1667, 0.3333, 0.1794], ["N", 0.3333, 0.6667, 0.1794], ["N", 0.3333, 0.1667, 0.1794], ["N", 0.5, 0.5, 0.1794], ["N", 0.6667, 0.8333, 0.1794], ["N", 0.5, 0.0, 0.1794], ["N", 0.6667, 0.3333, 0.1794], ["N", 0.8333, 0.6667, 0.1794], ["N", 0.8333, 0.1667, 0.1794], ["Ga", 0.0, 0.5, 0.2211], ["Ga", 0.1667, 0.8333, 0.2211], ["Ga", 0.0, 0.0, 0.2211], ["Ga", 0.1667, 0.3333, 0.2211], ["Ga", 0.3333, 0.6667, 0.2211], ["Ga", 0.3333, 0.1667, 0.2211], ["Ga", 0.5, 0.5, 0.2211], ["Ga", 0.6667, 0.8333, 0.2211], ["Ga", 0.5, 0.0, 0.2211], ["Ga", 0.6667, 0.3333, 0.2211], ["Ga", 0.8333, 0.6667, 0.2211], ["Ga", 0.8333, 0.1667, 0.2211], ["N", 0.1667, 0.6667, 0.2347], ["N", 0.3333, 1.0, 0.2347], ["N", 0.1667, 0.1667, 0.2347], ["N", 0.3333, 0.5, 0.2347], ["N", 0.5, 0.8333, 0.2347], ["N", 0.5, 0.3333, 0.2347], ["N", 0.6667, 0.6667, 0.2347], ["N", 0.8333, 1.0, 0.2347], ["N", 0.6667, 0.1667, 0.2347], ["N", 0.8333, 0.5, 0.2347], ["N", 0.0, 0.8333, 0.2347], ["N", 1.0, 0.3333, 0.2347], ["H", 0.3333, 1.0, 0.2564], ["H", 0.1667, 0.1667, 0.2564], ["H", 0.3333, 0.5, 0.2564], ["H", 0.5, 0.8333, 0.2564], ["H", 0.6667, 0.6667, 0.2564], ["H", 0.6667, 0.1667, 0.2564], ["H", 0.8333, 0.5, 0.2564], ["H", 0.0, 0.8333, 0.2564], ["H", 1.0, 0.3333, 0.2564], ["O", 0.8115, 0.4849, 0.8351], ["O", 0.7036, 0.9731, 0.9184], ["O", 0.267, 0.3129, 0.7975], ["Si", 0.854, 0.381, 0.7576], ["Ga", 0.941, 0.2005, 0.8448], ["Si", 0.042, 0.6384, 0.8812], ["O", 0.771, 0.5869, 0.7876], ["O", 0.0931, 0.0493, 0.8134], ["Si", 0.1725, 0.1533, 0.7881], ["O", 0.4755, 0.003, 0.6359], ["O", 0.2715, 0.4754, 0.9162], ["O", 0.8285, 0.926, 0.7177], ["Ga", 0.1748, 0.094, 0.7342], ["Ga", 0.4485, 0.4292, 0.7934], ["O", 0.1683, 0.7782, 0.7975], ["O", 0.2417, 0.6682, 0.7348], ["O", 0.1596, 0.7948, 0.6381], ["Si", 0.6471, 0.8967, 0.7657], ["O", 0.9193, 0.2799, 0.7546], ["O", 0.6625, 0.4203, 0.9643], ["O", 0.6533, 0.3424, 0.8756], ["O", 0.9949, 0.9981, 0.9579], ["O", 0.6771, 0.3793, 0.6323], ["O", 0.6112, 0.931, 0.7339], ["Si", 0.2045, 0.842, 0.9284], ["O", 0.9791, 0.5473, 0.7547], ["O", 0.9491, 0.4666, 0.8807], ["Ga", 0.5111, 0.6684, 0.6586], ["Ga", 0.8097, 0.6609, 0.8547], ["Ga", 0.9893, 0.6499, 0.6565], ["O", 0.3312, 0.8139, 0.6885], ["O", 0.0124, 0.5033, 0.6388], ["O", 0.5125, 0.4818, 0.7504], ["Si", 0.9394, 0.8412, 0.9391], ["O", 0.5009, 0.0836, 0.9669], ["O", 0.0655, 0.9225, 0.721], ["Si", 0.5593, 0.419, 0.8788], ["Si", 0.0136, 0.9797, 0.8427], ["Ga", 0.1579, 0.6632, 0.7678], ["O", 0.555, 0.3629, 0.8082], ["O", 0.4594, 0.4731, 0.9561], ["O", 0.6443, 0.1636, 0.9199], ["Si", 0.1484, 0.1463, 0.9488], ["Si", 0.5507, 0.4008, 0.9403], ["Ga", 0.4169, 0.4067, 0.7173], ["O", 0.891, 0.7154, 0.9611], ["O", 0.1805, 0.536, 0.683], ["O", 0.6223, 0.5551, 0.8585], ["O", 0.3879, 0.3079, 0.8757], ["O", 0.8256, 0.6816, 0.7271], ["O", 0.8193, 0.5142, 0.6772], ["O", 0.3869, 0.7022, 0.6375], ["O", 0.804, 0.1499, 0.6332], ["Si", 0.219, 0.207, 0.8793], ["Si", 0.2083, 0.6732, 0.7019], ["O", 0.8031, 0.1561, 0.962], ["O", 0.5847, 0.7553, 0.6919], ["Si", 0.681, 0.9081, 0.7058], ["O", 0.8866, 0.8023, 0.6784], ["O", 0.3822, 0.7678, 0.8322], ["O", 0.4827, 0.5985, 0.8064], ["O", 0.9172, 0.2369, 0.9124], ["Si", 0.4178, 0.6971, 0.8046], ["Si", 0.2203, 0.7157, 0.8227], ["O", 0.9234, 0.6797, 0.8843], ["Si", 0.8563, 0.8268, 0.6461], ["Si", 0.3961, 0.5723, 0.9374], ["Si", 0.6857, 0.3677, 0.6657], ["Ga", 0.3446, 0.8451, 0.6513], ["O", 0.4631, 0.2402, 0.9301], ["O", 0.6999, 0.8013, 0.6371], ["O", 0.1282, 0.286, 0.8707], ["O", 0.1553, 0.7071, 0.9071], ["O", 0.2015, 0.8033, 0.9615], ["O", 0.4997, 0.8265, 0.7829], ["Si", 0.7712, 0.1349, 0.9285], ["Si", 0.9058, 0.8398, 0.712], ["O", 0.4039, 0.4738, 0.6813], ["O", 0.5943, 0.4853, 0.911], ["O", 0.1497, 0.0536, 0.8655], ["O", 0.8049, 0.2403, 0.8525], ["O", 0.9758, 0.9731, 0.6343], ["O", 0.6812, 0.8194, 0.9634], ["Si", 0.0825, 0.4237, 0.6589], ["O", 0.2676, 0.242, 0.7123], ["O", 0.0865, 0.8889, 0.9235], ["O", 0.1261, 0.6754, 0.8507], ["O", 0.0558, 0.6696, 0.6961], ["O", 0.5275, 0.6937, 0.9198], ["O", 0.542, 0.3574, 0.6785], ["O", 0.1337, 0.2748, 0.9617], ["O", 0.7693, 0.0388, 0.7802], ["Si", 0.4371, 0.3823, 0.657], ["O", 0.8707, 0.6936, 0.6329], ["O", 0.8142, 0.8178, 0.9183], ["O", 0.3454, 0.6359, 0.9619], ["O", 0.24, 0.6025, 0.7978], ["O", 0.0457, 0.1374, 0.7653], ["O", 0.2613, 0.1205, 0.9643], ["Ga", 0.6973, 0.6313, 0.7582], ["O", 0.1701, 0.1842, 0.9146], ["Si", 0.6775, 0.8251, 0.9296], ["Si", 0.4902, 0.1081, 0.9336], ["Ga", 0.8844, 0.5539, 0.7159], ["O", 0.7628, 0.3825, 0.7308], ["O", 0.3588, 0.97, 0.9193], ["Si", 0.798, 0.1755, 0.6663], ["O", 0.2566, 0.1032, 0.7677], ["O", 0.1657, 0.3814, 0.6369], ["O", 0.9296, 0.8157, 0.8369], ["O", 0.9044, 0.0277, 0.8526], ["O", 0.6974, 0.2362, 0.6754], ["O", 0.7321, 0.029, 0.6825], ["O", 0.7021, 0.789, 0.7652], ["Ga", 0.101, 0.3311, 0.9087], ["Si", 0.8031, 0.3765, 0.8621], ["O", 0.5146, 0.5222, 0.6357], ["Si", 0.9252, 0.1731, 0.7778], ["Si", 0.7213, 0.4426, 0.8041], ["O", 0.9832, 0.2474, 0.8079], ["O", 0.3455, 0.25, 0.6371], ["O", 0.7731, 0.3473, 0.7877], ["O", 0.9571, 0.2936, 0.6758]]}, "definitions": "The barrier for holes is the channel's valence edge less the insulator's, and that for electrons is the insulator's conduction edge less the channel's. By our own rule, the glass's valence edge passes over one filled level for every 20 anions, which in oxides usually puts it 0.2 to 0.7 eV under the highest, and with nitrogen can put it further. Its conduction edge passes over up to as many empty levels that are spread over fewer than ten atoms.", "run_times": ["r²SCAN and HSE06 on the channel's crystal (4 atoms): 11 s on 16 vCPUs (Intel Xeon).", "melt, quench and vibrations of the glass with PET-MAD, 6 runs (114 atoms): 1,283 to 2,801 s each on 4 vCPUs (AMD EPYC, Intel Xeon).", "r²SCAN relaxation of the glass in the DFT code, 6 runs (114 atoms): 145 to 784 s each on 16 vCPUs (AMD EPYC, Intel Xeon).", "levels of the glass in the DFT code, once with HSE06 and twice with dielectric-dependent PBE0, 6 runs (114 atoms): 273 to 791 s each on 16 vCPUs (AMD EPYC, Intel Xeon).", "melt and quench of the insulator on the channel with PET-MAD, 10 runs (291 atoms): 973 to 1,853 s each on 16 vCPUs (AMD EPYC, Intel Xeon).", "r²SCAN relaxation of the stack in the DFT code, 10 runs (381 atoms): 405 to 937 s each on 16 vCPUs (AMD EPYC, Intel Xeon)."]}